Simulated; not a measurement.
{"formula": "C12H19NOZn", "space_group": "P-1", "property": "band gap under pressure", "method": {"name": "r²SCAN+rVV10, from cells of slightly less and more volume with the shape and atoms relaxed, at 0 K", "program": "dft", "known_error": "In our tests of r²SCAN on nine mostly stiff crystals without moments, the gap's dE/d ln V was on average 1.0 eV from the measured one and its dE/dP 7 meV per GPa, though a soft crystal's error per GPa can be many times that."}, "notes": ["Its molecules, chains or layers are only weakly bound to one another, so the modulus, and any slope per GPa, is rough.", "The remaining notes are on the crystal's structure and ground state.", "In a crystal of molecules, the gap in r²SCAN+rVV10 was typically 35 to 45% narrower than by G₀W₀ in our tests."], "caution": "Some of these results are doubtful; see the notes after them.", "values": {"gap_slope_with_pressure_meV_per_GPa": -47.5, "gap_slope_with_log_volume_eV": 0.57, "least_direct_gap_slope_with_log_volume_eV": 0.38, "hydrostatic_bulk_modulus_GPa": 12.0}, "structure": {"cell": {"a": 8.887, "b": 8.949, "c": 9.297, "alpha": 96.12, "beta": 114.89, "gamma": 114.07}, "sites": [["N", "2i", 0.1796, 0.4323, 0.2183], ["H", "2i", 0.0086, 0.2752, 0.7471], ["H", "2i", 0.0647, 0.1524, 0.3131], ["H", "2i", 0.1127, 0.788, 0.7492], ["H", "2i", 0.1303, 0.9288, 0.1218], ["H", "2i", 0.1352, 0.0049, 0.4293], ["H", "2i", 0.1543, 0.9761, 0.883], ["H", "2i", 0.1694, 0.2489, 0.6221], ["H", "2i", 0.1752, 0.5381, 0.6559], ["H", "2i", 0.19, 0.6915, 0.5546], ["H", "2i", 0.2547, 0.5839, 0.9254], ["H", "2i", 0.2938, 0.9636, 0.5894], ["H", "2i", 0.299, 0.1925, 0.79], ["H", "2i", 0.3414, 0.0213, 0.4302], ["H", "2i", 0.3409, 0.7672, 0.3352], ["H", "2i", 0.3965, 0.4105, 0.7931], ["H", "2i", 0.4048, 0.8113, 0.1819], ["H", "2i", 0.4268, 0.8451, 0.8711], ["H", "2i", 0.4512, 0.1263, 0.2409], ["H", "2i", 0.4625, 0.2783, 0.136], ["Zn", "2i", 0.3347, 0.52, 0.4847], ["C", "2i", 0.0197, 0.7946, 0.0477], ["C", "2i", 0.042, 0.2667, 0.1221], ["C", "2i", 0.0463, 0.8443, 0.7957], ["C", "2i", 0.0579, 0.3189, 0.88], ["C", "2i", 0.1946, 0.4906, 0.9786], ["C", "2i", 0.2523, 0.5442, 0.148], ["C", "2i", 0.2719, 0.6344, 0.6264], ["C", "2i", 0.2859, 0.0448, 0.5098], ["C", "2i", 0.3124, 0.2747, 0.7121], ["C", "2i", 0.3936, 0.7281, 0.2592], ["C", "2i", 0.4035, 0.2377, 0.6163], ["C", "2i", 0.4537, 0.7753, 0.7882], ["O", "2i", 0.4152, 0.3414, 0.5132]], "relaxed_in": "r²SCAN+rVV10", "starting_structure": "a measured one from the Crystallography Open Database"}, "ground_state": {"method": "r²SCAN+rVV10", "program": "dft", "energy_above_hull_meV_per_atom": 121, "band_gap_eV": 2.53, "magnetic_order": "none"}, "notes_on_the_results": {"notes": ["With 2% less and more volume (steps of 0.02 in ln V), and the shape and atoms relaxed, the pressure changes by +0.26 and −0.22 GPa, which is a bulk modulus of 12.0 GPa. Each 1% of volume changes a by 0.50%, b by 0.33% and c by 0.16%, and the angles too.", "The r²SCAN+rVV10 gap changes by −10 meV when squeezed and by +12 meV when stretched, so dE/d ln V is 0.57 eV and dE/dP is −47.5 meV per GPa.", "The least direct gap changes by −7 meV when squeezed and by +9 meV when stretched, so its dE/d ln V is 0.38 eV and its dE/dP is −32.0 meV per GPa.", "A slope of under 1 eV in the volume is within the method's error, so even its sign is unsure.", "The remaining notes are on the crystal's structure and ground state.", "Its volume ends 7% smaller than in the measured structure from which it began. The calculation leaves out thermal and zero-point expansion.", "The crystal's relaxation began in space group P1 with 68 atoms in the primitive cell, and ended within 0.03 Å of the higher symmetry of space group P-1."]}, "run_times": {"this_property": ["r²SCAN+rVV10 relaxation in a fixed cell, 11 runs (68 atoms, 80 k-points): from 94 s (1 step) to 6.3 min (13 steps) on 16 vCPUs, summing to 42 min.", "r²SCAN+rVV10 single point with band energies, 3 runs (68 atoms, 3×3×3 k-mesh, bands at 54 k-points): 54 s to 3.2 min each on 16 vCPUs (Intel Xeon), summing to 5.2 min.", "Together these used 13 vCPU-hours."]}}